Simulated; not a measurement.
{"formula": "As2Te", "space_group": "P-3m1", "property": "relaxed structure and formation energy", "method": {"name": "r²SCAN+rVV10", "program": "dft", "known_error": "On layered crystals in our tests, it missed measured formation enthalpies by 0.08 eV per atom and volumes by 1.9% on average. Its competing phases and elements may have used one too. Put on one zero, their energies agreed within 0.13 meV per atom in nine of ten, but about one magnetic run in fifty ended in another state."}, "notes": ["The values with spin–orbit coupling rest on a further run, with no atom moved. All the others leave it out.", "The hull is built from a list of measured and predicted phases of these elements, in the same method. Most of those were relaxed by a learned potential and then loosely by DFT, which in a few left the potential's cell as it was.", "The states at the Fermi level are averaged over about 0.1 eV.", "A label such as As1 counts that element's sites, in the structure's order.", "The formation energy is relative to grey As and trigonal Te."], "values": {"formation_energy_eV_per_atom": 0.047, "energy_above_hull_meV_per_atom": 51, "cohesive_energy_eV_per_atom": 2.83, "band_gap_eV": 0.0, "states_at_fermi_level_per_eV_per_atom": 0.05, "unenhanced_sommerfeld_coefficient_mJ_per_K2_per_mol_of_atoms": 0.13, "density_g_per_cm3": 6.16, "volume_Å3_per_atom": 24.94, "magnetic_order": "none", "formation_energy_with_spin_orbit_eV_per_atom": 0.048, "band_gap_with_spin_orbit_eV": 0.0, "states_at_fermi_level_with_spin_orbit_per_eV_per_atom": 0.04, "dimensions_of_bonding": 2, "is_polar": false, "nearest_neighbours_Å": {"As–As": 2.58, "As–Te": 2.79}, "neighbours": {"As1": "3 As at 2.58 Å", "As2": "6 Te (3 at 2.79 and 3 at 2.96 Å)", "As3": "3 As at 2.58 Å", "Te1": "6 As at 2.96 Å", "Te2": "3 As at 2.79 Å"}, "lowest_mixture_of_other_formulas": [{"formula": "As2Te3", "space_group": "C2/m", "share_of_atoms": 0.556, "formation_energy_eV_per_atom": -0.007, "structure_is_from": "the Materials Project"}, {"formula": "As", "share_of_atoms": 0.444}], "energy_above_that_mixture_meV_per_atom": 51}, "structure": {"cell": {"a": 3.925, "c": 16.829}, "sites": [["As", "2c", 0, 0, 0.3639], ["As", "2d", "1/3", "2/3", 0.1129], ["As", "2d", "1/3", "2/3", 0.4371], ["Te", "1a", 0, 0, 0], ["Te", "2d", "1/3", "2/3", 0.7901]], "relaxed_in": "r²SCAN+rVV10", "before_relaxation": {"source": "a calculated one from the Alexandria database", "space_group": "P-3m1", "cell": {"a": 3.976, "c": 16.813}, "sites": [["As", "2c", 0, 0, 0.3627], ["As", "2d", "1/3", "2/3", 0.114], ["As", "2d", "1/3", "2/3", 0.437], ["Te", "1a", 0, 0, 0], ["Te", "2d", "1/3", "2/3", 0.7882]]}}, "notes_on_the_results": {"notes": ["DFT reaches this structure both by itself and after a learned potential has taken the relaxation's first steps. No distortion of lower symmetry was looked for, except any that an order of spins or orbitals brings, so the crystal may be unstable against one.", "The strongest bonds, judged by their lengths, form layers, and the shortest contact between those is As–As at 3.10 Å.", "Another structure of this formula, one built by analogy with a form of Sb₂Te, in space group P-3m1 too, with much the same sites but 5% larger in volume, lies 6 meV per atom above the crystal.", "No moments survive from a start with parallel spins.", "It has no gap, as the valence and conduction bands overlap, by at least 0.32 eV.", "With spin–orbit coupling it has no gap, as the valence and conduction bands overlap by at least 0.20 eV. Without it there is none, as they overlap by at least 0.32 eV. The two overlaps come from different k-points, so a change in them needn't all be the coupling's."]}, "run_times": {"relaxation_and_ground_state": ["The learned potential PET-MAD, first guess at the structure, which DFT may not use (9 atoms): 13 s on 4 vCPUs (Intel Xeon).", "r²SCAN+rVV10 single point, 3 runs (9 atoms): from 8 s (225 k-points, light settings) to 13 s (72 k-points, spin-polarised) on 4 vCPUs (AMD EPYC), summing to 32 s.", "r²SCAN+rVV10 single point (9 atoms, 225 k-points, spin-polarised, light settings): 9 s on 16 vCPUs (AMD EPYC).", "r²SCAN+rVV10 relaxation, 4 runs (9 atoms): from 8 s (98 k-points, 7 steps) to 18 s (441 k-points, 7 steps) on 16 vCPUs (AMD EPYC), summing to 53 s.", "r²SCAN+rVV10 single point with band energies, 4 runs (9 atoms, 300 k-points): from 7 s (bands at 62 k-points) to 19 s (bands at 338 k-points) on 16 vCPUs (AMD EPYC), summing to 45 s.", "r²SCAN+rVV10 single point with density of states (9 atoms, 144 k-points, 1,152-point k-mesh for the density of states): 10 s on 16 vCPUs (AMD EPYC).", "r²SCAN+rVV10+SOC single point with density of states (9 atoms, 144 k-points, 1,152-point k-mesh for the density of states): 28 s on 16 vCPUs (AMD EPYC).", "r²SCAN+rVV10+SOC single point with band energies (9 atoms, 144 k-points, bands at 11 k-points): 13 s on 16 vCPUs (AMD EPYC).", "Together these used 45 vCPU-minutes."]}}